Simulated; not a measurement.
{"step": "Ru(cymene)(tmm)* → Ru(tmm)* + cymene*", "covered_by": "O*, 12 in the cell, or 7.5 a nm²", "abbreviations": {"tmm": "trimethylenemethane, C4H6", "cymene": "p-cymene, C10H14"}, "face": "Ru(0001)", "about": "Part of a network of reactions for the thermal atomic layer deposition of Ru on itself. The slab was cut from the crystal at rev-vdW-DF2's lattice (a = 2.711, c = 4.276 Å), and is 6.4 Å thick, with its lowest 50% of atoms held. In rev-vdW-DF2's tests of this slab with Cl, CO and an adatom, a finer k-mesh than the energies' moved an energy of adsorption by up to 0.01 eV (0.5%), a wider cell (where the site was the same) by 0.01 eV (0.6%), and more held layers by 0.07 eV (3.3%), where the percentages are of those energies' mean size.", "method": "Plane-wave PAW DFT in our DFT code. rev-vdW-DF2 made the structures and vibrations, from starts that learned potentials proposed, and r²SCAN+rVV10, optB88-vdW and RPBE are single points on those structures. optB88-vdW is close kin to rev-vdW-DF2, so their agreement shows little. RPBE has no dispersion, so it binds large fragments too weakly, to the slab and to each other. A star marks what is adsorbed. Energies are electronic, with no zero-point energy unless they say so. PET-MAD ran with D3 dispersion. The slab is Ru100, with its lowest 50 atoms held, in a cell of 1.59 nm² by 27.5 Å, with a dipole correction. Its k-mesh is 2×2 shifted for structures and 3×3 shifted for energies, which are extrapolated from a Gaussian smearing of 0.2 eV. Each energy had a search for lower electronic states. rev-vdW-DF2's also tested for a magnet, and the other methods have spin only where it found one. In a bond or a structure the slab's atoms are marked (s) and the layer's (l), and z is from the slab's highest atom under the layer alone. Atoms count as bonded within 1.22 times the sum of their covalent radii plus 0.1 Å, and hollows of different stacking aren't told apart. Wavenumbers are with the slab held still, so by the reduced mass the stretch of a bond to one of its atoms is too low, by up to about half where that atom is much the lighter. The layer is held still too, so the stretch of a heavy atom's bond to one of its light atoms can be several times too low. The layer's copies are spectators, and whatever the equation names is added to them. Every structure has that same count, which stay whole on the slab but are arranged anew, and its energy is taken against the layer alone, as its own search arranged it, which needn't be the lowest way. What is added can squeeze the spectators into the rest of a small cell, which can cost more than on a wide face at this coverage. Only a metal atom that is added, bare or in a complex, may bond to spectators, and not if one of its ligands is their like. Any other bond to one counts as another species, and so as another step. Whether such a layer would form, or last at a process's temperature, isn't tested here. Each reactant and product is at its lowest found, in a cell of its own with the whole layer. But Ru(cymene)(tmm)* was sought by landing the free molecule, so a lower form may lie behind a barrier. A path may pass through such a form, and the values still count from the given one.", "the_layer_alone_in_rev-vdW-DF2": {"copies_by_their_bonds": {"O to 3 Ru": 12}}, "search": "The learned potential PET-MAD began 64 scans, and refined the lowest. DFT tried 4 of its lowest paths, and a lower one may exist. Moves between sites, of the spectators too, are taken to be faster than the step.", "known_errors": ["Against 15 barriers of small molecules on Ru, Rh, Ir and NiAl, derived from measurements (three are those of functionals that match molecular beams, one of them RPBE), the mean absolute error was 0.41 eV (46% of the mean size) in rev-vdW-DF2, 0.50 (55%) in r²SCAN+rVV10, 0.35 (39%) in optB88-vdW and 0.16 (18%) in RPBE. On average rev-vdW-DF2 put the 7 from the gas 0.56 eV (77%) too low, the 5 splittings on the surface 0.29 eV (31%) too low and the 3 recombinations 0.28 eV (22%) too high. In rev-vdW-DF2, 29 differences between them of over 0.2 eV (0.87 on average) were 58% off, and 86% had the right sign. So rev-vdW-DF2 missed our pass mark (0.2 eV and 25%, with differences under 50% off and 85% right in sign). RPBE met it. Trends between faces are barely tested. No measured case had a halogen, a precursor or a large ligand, or was on Mo or a silicide.", "In all 26 whole reactions that were checked against tabulated enthalpies (of metal halides, carbonyls and RuO₄), all four methods put the way from the gaseous precursor to the film too far uphill, by a mean 1.6 to 1.9 eV a molecule (47% to 57% of the mean size). Their spread doesn't show this error, and how it's shared among the steps is unknown.", "That check is of clean faces. Among spectators only two values were checked, water's binding among O on Ru and CO's barrier to burning among O on Rh (with 0.44 of a layer, against the measured 0.5), and the mean absolute error was 0.18 eV (20% of the mean size) in rev-vdW-DF2, 0.33 (37%) in r²SCAN+rVV10, 0.18 (21%) in optB88-vdW and 0.27 (30%) in RPBE. These are too few for a pass.", "A lower arrangement may exist. A fragment that is no step's reactant has seldom had such a start.", "Of 161 random states and tops on covered faces, a search twice as long from another seed found one lower by over 0.1 eV for 29 (18%), by 1.12 eV at most, and only a higher one for 25. It found one for 1 of the 2 that had none.", "In 14 random cases with no spin in the narrower cells, VASP's r²SCAN+rVV10 gave the saddles' heights over their two ends within 0.008 eV of this program's on average (1.0% of their mean size), and 0.04 eV at worst."], "outcome": "On the lowest proposed path DFT couldn't converge this step's saddle, so the barrier is only an estimate, which may be too high or too low. The top is no stationary point: DFT relaxed it with its reacting coordinates held where PET-MAD's path was highest, and with springs on any other bond within the adsorbate that was about to part. Its distances from the slab were held too, as a first relaxation slid away from that point or was otherwise unsound. ", "top_above_the_reactants_eV": {"clean": {"rev-vdW-DF2": 0.88, "r²SCAN+rVV10": 0.87, "optB88-vdW": 0.88, "RPBE": 0.69}}, "top_above_the_free_molecule_eV": {"clean": {"rev-vdW-DF2": -0.92, "r²SCAN+rVV10": -1.41, "optB88-vdW": -0.85, "RPBE": 1.73}}, "in_rev-vdW-DF2": {"apart": {"Ru(cymene)(tmm)*": "C to 1 Ru (×2)"}, "at_the_top": {"bonds_to_the_slab_Å": {"C6–Ru(s)": [2.13], "C9–Ru(s)": [2.14]}, "own_bonds_Å": {"Ru1–C2": 2.12, "Ru1–C5": 2.02, "C2–C5": 1.44, "Ru1–C6": 2.34, "C5–C6": 1.46, "Ru1–H7": 1.87, "C6–H7": 1.21, "Ru1–C9": 2.39, "C5–C9": 1.47, "Ru1–H11": 1.9, "C9–H11": 1.2, "C12–C16": 1.49, "C16–C17": 1.4, "C17–C19": 1.4, "Ru1–C21": 2.41, "C19–C21": 1.42, "C21–C22": 1.52, "C22–C24": 1.53, "C22–C28": 1.54, "Ru1–C32": 2.12, "C21–C32": 1.43, "Ru1–C34": 2.31, "C16–C34": 1.42, "C32–C34": 1.43}, "bader_charge_e": 0.42, "bader_charges_e": {"Ru1": 0.67, "C2": -0.1, "C5": -0.07, "C6": -0.24, "C9": -0.23, "C12": 0.02, "C16": 0.02, "C17": -0.0, "C19": -0.01, "C21": -0.09, "C22": 0.09, "C24": 0.03, "C28": 0.03, "C32": -0.09, "C34": -0.12}, "work_function_eV": {"the_layer_alone": 6.06, "with_it": 4.31}, "wavenumbers_cm-1": "21 35 51 57 61 77 97 105 121 130 145 167 195 204 235 253 259 263 268 289 304 329 348 352 375 415 428 476 492 513 533 539 587 613 673 677 714 766 791 800 838 872 883 889 900 907 927 938 940 950 964 973 994 1006 1034 1074 1088 1092 1102 1124 1155 1185 1198 1253 1265 1280 1286 1291 1310 1330 1340 1350 1352 1362 1374 1416 1425 1432 1432 1438 1445 1450 1455 1501 1529 1984 2113 2917 2921 2937 2945 2983 2994 2998 3005 3009 3010 3011 3017 3030 3067 3071 3078 3083 3095", "to_the_nearest_spectators_Å": ["H26–O(l) 2.60", "H15–O(l) 2.61", "H14–O(l) 2.63"], "structure_Å": "Ru1 0.00 0.00 3.21; C2 1.75 0.79 4.12; H3 1.59 1.75 4.62; H4 2.34 0.05 4.67; C5 1.79 0.76 2.67; C6 0.96 1.75 2.00; H7 -0.17 1.34 1.91; H8 0.88 2.71 2.54; C9 2.02 -0.55 2.05; H10 2.66 -1.21 2.65; H11 0.96 -1.11 2.00; C12 -2.01 -3.68 3.56; H13 -2.13 -4.27 4.49; H14 -2.85 -3.92 2.90; H15 -1.07 -4.01 3.10; C16 -1.96 -2.23 3.90; C17 -3.04 -1.37 3.64; H18 -3.93 -1.76 3.14; C19 -2.96 -0.02 3.95; H20 -3.77 0.65 3.64; C21 -1.85 0.54 4.65; C22 -1.90 1.97 5.16; H23 -0.88 2.22 5.51; C24 -2.28 2.99 4.08; H25 -1.61 2.94 3.21; H26 -3.30 2.84 3.71; H27 -2.23 4.01 4.49; C28 -2.84 2.06 6.37; H29 -3.87 1.83 6.08; H30 -2.83 3.07 6.80; H31 -2.54 1.35 7.16; C32 -0.85 -0.37 5.12; H33 -0.18 -0.09 5.92; C34 -0.82 -1.69 4.55; H35 -0.03 -2.38 4.87; Ru(s) 0.72 1.68 -0.11; Ru(s) 2.07 -0.70 -0.08; O(l) -3.44 2.37 1.15; O(l) 0.57 -4.64 1.16; O(l) -4.70 -4.63 1.18"}}, "notes": ["On the clean face, the saddle's mode hardly changes the reacting Ru–C distance, so it's mainly another motion, such as a turn, a slide or an approach to the slab.", "In RPBE the reactant lies above the free molecule at this structure, so barriers and rates from that state mean little there."], "doubts": ["The barrier to getting through the layer from the gas has no estimate here, and may be what limits this step."], "run_times": ["a search for a fragment's layers with the learned potential PET-MAD (137 atoms): 3,325 s on 16 vCPUs (AMD EPYC).", "anneals by molecular dynamics, and relaxations with a learned potential, and not DFT (112 atoms): 113 s on one shared H100.", "relaxations with a learned potential, and not DFT (112 atoms): 1 s on one shared H100.", "rev-vdW-DF2 relaxation of a slab in our DFT code, 4 runs (112 atoms): 83 to 99 s each on 16 vCPUs (AMD EPYC).", "rev-vdW-DF2 single point on a slab in our DFT code, with a search for lower electronic states, 3 runs (112 atoms): 66 to 700 s each on 16 vCPUs (AMD EPYC).", "a search for a fragment's poses with the learned potential PET-MAD (135 atoms): 1,266 s on 16 vCPUs (AMD EPYC).", "a search for a step's saddles with the learned potential PET-MAD, 2 runs (135 to 147 atoms): 6,707 to 8,008 s each on 16 vCPUs (AMD EPYC, Intel Xeon).", "a search for a fragment's poses among spectators with the learned potential PET-MAD (147 atoms): 687 s on 16 vCPUs (AMD EPYC).", "rev-vdW-DF2 search for a saddle and its ends in our DFT code, with the learned potential PET-MAD choosing the steps (147 atoms): 37,738 s on 16 vCPUs (Intel Xeon).", "r²SCAN+rVV10 single point on a slab in our DFT code, with a search for lower electronic states, 2 runs (112 to 147 atoms): 405 to 411 s each on 16 vCPUs (AMD EPYC).", "optB88-vdW single point on a slab in our DFT code, with a search for lower electronic states, 2 runs (112 to 147 atoms): 93 to 381 s each on 16 vCPUs (AMD EPYC, Intel Xeon).", "RPBE single point on a slab in our DFT code, with a search for lower electronic states, 2 runs (112 to 147 atoms): 111 to 252 s each on 16 vCPUs (AMD EPYC, Intel Xeon).", "rev-vdW-DF2 relaxation of a held top in our DFT code, with the learned potential PET-MAD choosing the steps (147 atoms): 424 s on 16 vCPUs (Intel Xeon).", "a run of our DFT code that needed more memory (147 atoms): 561 s on 16 vCPUs (Intel Xeon).", "rev-vdW-DF2 single point on a slab in our DFT code, with a search for lower electronic states (147 atoms): 647 s on 32 vCPUs (Intel Xeon).", "rev-vdW-DF2 force constants of an adsorbate by finite differences in our DFT code, 6 runs (147 atoms): 1,890 to 4,632 s each on 16 vCPUs (Intel Xeon)."]}